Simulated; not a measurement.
{"formula": "La2YInN", "space_group": "P4/mmm", "property": "plasma frequency and Fermi velocity", "method": {"name": "r²SCAN+rVV10", "program": "The DFT code and BoltzTraP2 26.3.1", "known_error": "In our tests on 28 metals, its plasma frequencies missed the measured ones by 13% in the median and were mostly too high, most of all in the magnets Fe and FeSn, at 1.7 and 2.6 times the measured."}, "notes": ["BoltzTraP2 interpolated the bands from 165 irreducible k-points. The sums over the Fermi surface are at 300 K, without spin–orbit coupling. The plasma frequency is Drude's, unscreened. All electrons are taken to have one mean free path λ, which isn't calculated. Correlations that make electrons heavier are left out."], "values": {"plasma_frequency_eV": 3.05, "rms_fermi_velocity_1e5_m_per_s": 4.6, "resistivity_times_mean_free_path_1e-16_ohm_m2": 24.5, "lowest_plasma_frequency_eV": 3.04, "highest_plasma_frequency_eV": 3.05, "resistivity_times_mean_free_path_along_best_axis_1e-16_ohm_m2": 24.2, "resistivity_times_mean_free_path_along_worst_axis_1e-16_ohm_m2": 24.6}, "structure": {"cell": {"a": 5.111, "c": 4.848}, "sites": [["La", "2e", 0, 0.5, 0.5], ["Y", "1a", 0, 0, 0], ["In", "1c", 0.5, 0.5, 0], ["N", "1b", 0, 0, 0.5]], "relaxed_in": "r²SCAN+rVV10", "starting_structure": "a calculated one from the Alexandria database"}, "ground_state": {"method": "r²SCAN+rVV10", "program": "dft", "energy_above_hull_meV_per_atom": 38, "magnetic_order": "none"}, "notes_on_the_results": {"notes": ["The plasma frequency is 3.05 eV in the ab plane and 3.04 along c, with a root mean square of 3.05. On their own k-mesh, these sums have 0.43 states per eV and atom at the Fermi level.", "The resistivity times λ is 24.6 × 10⁻¹⁶ Ω m² in the ab plane and 24.2 along c, with a harmonic mean of 24.5."]}, "run_times": {"this_property": ["r²SCAN+rVV10 single point with band energies, 2 runs (5 atoms, 360 k-points): 10 s (bands at 70 k-points) and 11 s (bands at 165 k-points) on 4 vCPUs (AMD EPYC).", "r²SCAN+rVV10 single point with band energies (5 atoms, 360 k-points, bands at 320 k-points): 8 s on 16 vCPUs (AMD EPYC).", "BoltzTraP2, band interpolation and Boltzmann transport, 2 runs (5 atoms): 3 s (6 bands, 165 irreducible k-points) and 4 s (4 bands, 70 irreducible k-points) on 4 vCPUs (AMD EPYC).", "Together these used 4.0 vCPU-minutes."]}}